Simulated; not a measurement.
{"formula": "GaSe", "space_group": "R3m", "property": "phonon-limited carrier mobility", "of": {"carriers": "holes"}, "method": {"name": "Iterated Boltzmann equation with all phonons and electron–phonon matrix elements in PBEsol at the structure given, dipoles and quadrupoles included, on bands that our own script fitted to HSE06's, with spin–orbit coupling in the bands but not in the permittivities", "program": "ABINIT 10.8.3, and our DFT code for HSE06's bands", "known_error": "It leaves out defects, dopants and two-phonon scattering, and in our tests on ten mobilities it gave 0.7 to 3.2 times the measured value, and typically 1.7 times. None of those ten was across layers, where GaSe's electrons got 5 to 6.5 times their measured mobility."}, "notes": ["The conductivity mass is the harmonic mean over three axes.", "Values without an axis are means over directions.", "The acoustic phonons' share is that of the resistivity's mean over directions, on the coarser mesh of wavevectors.", "The remaining notes are on the crystal's structure and ground state.", "The gap in r²SCAN+rVV10 is typically 20 to 30% too narrow, by our tests."], "caution": "Some of these results are doubtful; see the notes after them.", "structure": {"cell": {"a": 3.755, "c": 24.095}, "sites": [["Ga", "3a", 0, 0, 0], ["Ga", "3a", 0, 0, 0.1009], ["Se", "3a", 0, 0, 0.2853], ["Se", "3a", 0, 0, 0.4823]], "relaxed_in": "r²SCAN+rVV10", "starting_structure": "a calculated one from the Materials Project"}, "values": {"drift_mobility_300K_cm2_per_V_s": 130, "drift_mobility_by_axis_300K_cm2_per_V_s": {"a": 50, "c": 280}, "weighted_mobility_300K_cm2_per_V_s": 62, "diffusion_coefficient_300K_cm2_per_s": 3.4, "momentum_relaxation_time_300K_fs": 27, "acoustic_branches_share_of_resistance_to_nearest_5_percent": 20, "conductivity_mass_300K_in_electron_masses": 0.38, "conductivity_mass_by_axis_300K_in_electron_masses": {"a": 1.4, "c": 0.15}, "density_of_states_mass_of_all_valleys_300K_in_electron_masses": 0.62, "effective_density_of_states_300K_1e19_per_cm3": 1.2, "modelled_seebeck_coefficient_at_1e18_per_cm3_300K_microvolt_per_K": 390, "modelled_highest_power_factor_300K_microwatt_per_cm_K2": 7.5, "electronic_permittivity": 6.7, "static_permittivity": 8.8, "highest_phonon_energy_meV": 38}, "ground_state": {"method": "r²SCAN+rVV10", "program": "our DFT code", "energy_above_hull_meV_per_atom": 0, "magnetic_order": "none"}, "notes_on_the_results": {"notes": ["The holes lie in one valley at the zone-boundary point k = (0, 0, 1.5) in the cell's reciprocal vectors.", "The permittivities are PBEsol's, with its gap widened by 0.98 eV, as much as HSE06 widens it between PBEsol's edges. 1/ε∞ − 1/ε₀, together with the polar phonons' energy, sets how strongly those of long wavelength scatter. At shorter wavelengths the scattering keeps more of PBEsol's own screening.", "The Seebeck coefficient and the power factor are from a model with these carriers alone, in which the conductivity is a power of the energy, fitted to the Boltzmann equation's solution. The power factor is the highest within the doping that the model covers, at about 2 × 10¹⁹ per cm³. The model leaves out scattering by dopants, screening by their carriers, and phonon drag. In our tests on 19 samples of seven crystals, within the doping that it covers, it gave 0.3 to 1.4 times the measured Seebeck coefficients, and typically 0.8 times. It gave 1.2 to 6 times four measured power factors.", "With PBEsol's own bands (conductivity mass 0.32 mₑ) and electronic permittivity (7.8), the mobility would be about 1.4 times as high. With a third as many wavevectors for the carriers, the mobility is 6% higher. That is for the mean. The coarser mesh gives 55 in the basal plane and 300 along c.", "The phonon that bends the layers is hard to interpolate, and its speed wasn't corrected, so the scattering by it may be wrong."]}, "run_times": {"this_property": ["ABINIT, PBEsol search for band valleys with its ground state (4 atoms, bands with spin–orbit coupling): 18 min on 32 vCPUs (AMD EPYC).", "ABINIT, PBEsol DFPT electron–phonon coupling with its ground state and iterative Boltzmann mobilities (4 atoms, 4×4×4 q-mesh, k-meshes up to 44×44×44 near the band edge, bands with spin–orbit coupling): 5.9 h on 60 vCPUs (AMD EPYC)."]}}